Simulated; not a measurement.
{"formula": "Na8Ga2O7", "space_group": "P2_1/c", "property": "point defect", "of": {"defect": "N on O's site", "site": ["O", "4e", 0.3971, 0.7021, 0.7175]}, "method": {"name": "HSE06 supercell at one k-point, with the atoms held where r²SCAN left them after a search in PBEsol, and corrected for its size", "program": "VASP 6.6.1, with our DFT code for the band gap and the permittivities, and pydefect 0.10.1 for the correction"}, "notes": ["Only the nearest neighbours are listed, so longer bonds may be left out.", "The remaining notes are on the crystal's structure and ground state.", "The gap in r²SCAN is typically 20 to 30% too narrow, by our tests."], "caution": "Some of these results are doubtful; see the notes after them.", "structure": {"cell": {"a": 8.611, "b": 10.914, "c": 9.969, "beta": 107.69}, "sites": [["Na", "4e", -0.0002, 0.2321, 0.1277], ["Na", "4e", 0.0687, 0.0281, 0.6434], ["Na", "4e", 0.1596, 0.5039, 0.4828], ["Na", "4e", 0.2132, 0.2502, 0.9294], ["Na", "4e", 0.2435, 0.5539, 0.7904], ["Na", "4e", 0.3824, 0.026, 0.5781], ["Na", "4e", 0.3946, 0.7402, 0.4679], ["Na", "4e", 0.4139, 0.0381, 0.8566], ["Ga", "4e", 0.1927, 0.7158, 0.154], ["Ga", "4e", 0.4068, 0.2026, 0.226], ["O", "4e", 0.0446, 0.6526, 0.6073], ["O", "4e", 0.1729, 0.616, 0.9976], ["O", "4e", 0.1784, 0.6184, 0.3013], ["O", "4e", 0.2503, 0.1757, 0.6834], ["O", "4e", 0.3979, 0.1115, 0.379], ["O", "4e", 0.394, 0.1106, 0.0675], ["O", "4e", 0.3971, 0.7021, 0.7175]], "relaxed_in": "r²SCAN", "starting_structure": "a measured one from the Crystallography Open Database"}, "values": {"host_band_gap_eV": 3.98, "stable_charges": null, "transition_levels": [{"charges": "+2/0", "above_valence_band_eV": null, "below_conduction_band_eV": null}, {"charges": "0/-1", "above_valence_band_eV": 2.46, "below_conduction_band_eV": 1.52}]}, "ground_state": {"method": "r²SCAN", "program": "our DFT code", "energy_above_hull_meV_per_atom": 0, "magnetic_order": "none"}, "notes_on_the_results": {"notes": ["Charges from +3 to −1 were calculated, in a supercell of 68 atoms whose images lie 8.6 Å apart. There, at one mean-value k-point, away from Γ, VASP relaxed 18 defect structures with PBEsol, and then, with r²SCAN, the best at each charge that the defect held. A relaxation stops, often at its first step in the second functional, once it is predicted to gain under 4 meV more in the first or 8 meV in the second, and that gain is counted. One that runs out of steps may have up to 50 meV left. The size correction (after Kumagai and Oba) uses a static permittivity of 7.4 to 9.9 by axis. Of three sites it is on the one that is lowest at a charge of −1, by 0.39 and 0.65 eV in PBEsol. Its other charges were started only there, and on another site its levels may differ. Of the seven sites that O has, only three were calculated.", "VASP then ran HSE06 on five of the defect's structures and on the perfect cell, with the atoms held. Those are the states that were stable in r²SCAN or might become so, and the hybrid hasn't tested any other charge. The valence-band top is the perfect cell's highest level, moved by r²SCAN's step from its k-point to the true top, and the gap of 4.0 eV is HSE06's by our DFT code.", "The study in r²SCAN has these doubts. The closed shell at a charge of +1 came out unstable beside a stable open one, from whose structure it wasn't started. So a lower form or spin of it may have been missed, and its energy and levels aren't settled. The hybrid ran only on its structures, so a level beside a charge of +1 isn't settled here either.", "As the Fermi level rises through the gap, the defect's charge seems to go from +2 to 0, then −1. (+2/0) isn't settled, and came out 0.80 eV above the valence-band top and 3.18 eV below the conduction-band bottom. It takes more than one electron at once, but there the charge +1 lies 0.06 eV higher, so near that a negative U isn't shown. (0/−1) lies 2.46 eV above the valence-band top and 1.52 eV below the conduction-band bottom.", "Counting from the valence-band top, the study from r²SCAN's energies, in the same gap, has (+2/0) at 0.65 eV; (0/−1) at 2.43 eV. Not all of that study's levels are settled.", "At a charge of −1, it has 2 Ga at 1.90 Å and 4 Na at 2.34 to 2.58 Å, where O had 2 Ga at 1.91 Å and 4 Na at 2.34 to 2.67 Å. At a charge of 0, with one unpaired electron and 82% of the atoms' spin on one N, it has 2 Ga at 1.94 Å and 4 Na at 2.39 to 2.83 Å, where O had 2 Ga at 1.91 Å and 4 Na at 2.34 to 2.67 Å. At a charge of +2, with one unpaired electron and 92% of the atoms' spin on one N and one O, it has 1 O at 1.37 Å, 2 Ga at 2.03 to 2.09 Å and 1 Na at 2.60 Å, where O had 2 Ga at 1.91 Å and 4 Na at 2.34 to 2.67 Å (of which 3 Na are now 2.72 to 3.81 Å away), and lies 0.9 Å off the site, and one Ga atom has moved 1.2 Å off its site.", "HSE06 often makes so wide a gap too narrow, by a few tenths of an eV or, in the widest, by over 2 eV, so levels may lie further from one edge or both than is given, and one just inside the true gap may be missed."], "on_the_method": {"known_error": "Only two deep acceptors' levels were checked, which were 0.06 and 0.13 eV deeper than measured."}}, "run_times": {"this_property": ["Our DFT code, r²SCAN single point (68 atoms, 12 k-points): 8 s on 16 vCPUs (AMD EPYC).", "Our DFT code, HSE06 single point with band energies (68 atoms, 12 k-points, bands at 1 k-point): 4.1 min on 32 vCPUs (AMD EPYC).", "Our DFT code, r²SCAN single point with band energies (68 atoms, 24 k-points, bands at 4 k-points): 17 s on 16 vCPUs (AMD EPYC).", "Our DFT code, r²SCAN DFPT Γ-point phonons, permittivity and Born charges with their ground state (68 atoms, 12 k-points, further k-points of its own for the field's response): 6.3 min on 16 vCPUs (AMD EPYC).", "pydefect, finite-size charge corrections, 23 runs: 1 to 3 s each on 4 vCPUs (AMD EPYC), summing to 44 s.", "Its runs, timed or not, include those on the perfect crystal, and the semilocal search for the defect's structures."]}}